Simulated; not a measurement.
{"formula": "YN", "space_group": "Fm-3m", "property": "an insulator's quasiparticle gap, as photoemission measures it", "method": {"name": "a repeat of G₀W₀, starting from the crystal as relaxed in r²SCAN", "program": "VASP 6.6.1", "settings": {"start": "r²SCAN"}, "as_run": ["G₀W₀ was repeated only on a coarser k-mesh and with the smaller bases, with no estimate of the repeat's own error. The corrections for finer meshes and for the largest basis are our DFT code's in both results, and are unchecked."], "by_quantity": ["band gap, least direct gap: G₀W₀ from r²SCAN"], "the_first_calculation_in_general": "One step of many-body perturbation theory corrects a starting functional's band edges for screened exchange and correlation. Excitons, phonons and spin–orbit coupling, which usually lower absorption edges, are left out. Started from r²SCAN it averaged 0.1 eV above 24 simple solids' measured gaps, and started from HSE06 0.3, scattering by 0.2. From r²SCAN, shallow filled d levels left gaps too narrow, by 1.4 eV in CuCl and 0.5 in ZnO, probably partly because our basis is incomplete. Our DFT code calculates the quasiparticle levels. Our own scripts extrapolate them in plane waves and k-points, interpolate the corrections onto the crystal's denser bands, and for heavy atoms may estimate spin–orbit coupling from its effect in r²SCAN."}, "notes": ["VASP repeated G₀W₀ from r²SCAN on the ground state's structure, with its own PAW files, on 216 k-points. VASP also repeated the runs that extrapolate the basis, up to a cutoff of 400 eV in the screening, on a coarse mesh. The corrections for finer meshes and higher cutoffs are our DFT code's."], "caution": "Some of these results are doubtful; see the notes after them.", "structure": {"cell": {"a": 4.896}, "sites": [["Y", "4a", 0, 0, 0], ["N", "4b", 0.5, 0.5, 0.5]], "relaxed_in": "r²SCAN", "starting_structure": "a measured one from the Crystallography Open Database"}, "values": {"band_gap_by_G₀W₀_from_r²SCAN_in_eV": 1.17, "least_direct_gap_by_G₀W₀_from_r²SCAN_in_eV": 1.61, "excess_of_the_least_direct_gap_over_the_band_gap_by_G₀W₀_from_r²SCAN_in_eV": 0.44}, "notes_on_the_results": {"notes": ["Band gap by G₀W₀: 1.17 eV with VASP's runs in place of those of our DFT code, against 1.12 from our DFT code alone. The least direct gap is 1.61 eV, against 1.57.", "G₀W₀ was repeated only on a coarser k-mesh and with the smaller bases, with no estimate of the repeat's own error. The corrections for finer meshes and for the largest basis are our DFT code's in both results, and are unchecked."]}, "run_times": {"this_calculation": ["VASP, G₀W₀@r²SCAN quasiparticle energies with their ground state, 4 runs (2 atoms): from 21 s (16 k-points, 80 bands, 100 eV screening cutoff) to 81 s (6×6×6 k-mesh, 80 bands, 100 eV screening cutoff) on 16 vCPUs, summing to 3.0 min."]}}